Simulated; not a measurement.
{"formula": "Ag2CuFeF7", "space_group": "C2/c", "property": "surface energy and band edges", "of": {"face": "(2 0 -1)", "terminations": ["half a plane of F, with F at 0.36 Å and F at 0.85 Å beneath it as cut", "half a plane of F, with F at 0.36 Å and F at 0.85 Å beneath it as cut"]}, "method": {"name": "r²SCAN+U (U = 2.5 eV on Fe) on a slab, with HSE06 for the band edges that are marked so", "program": "dft", "known_error": "Magnets with a gap are untested, and on ten faces of other crystals ionisation energies were on average 0.8 eV too low in r²SCAN and 0.4 eV off in HSE06, and up to 1.7 and 1.1 too low. No slab in those tests had a U."}, "notes": ["The slab was started in the crystal's magnetic order, and no other was tried at the face.", "The band edges are the crystal's own, and leave out the face's states in the gap, which either side may hold.", "The moments are sizes, for each element's outermost atoms, however deep those lie. Each is within a sphere whose radius is about 0.4 of its atom's shortest bond, so a change in that bond at the face changes the value by that alone.", "The cut leaves half of one plane on each side, and a face that ends in a whole plane can have very different values.", "The cut breaks 8.1 Ag–F (2.37 to 2.54 Å), 4.1 Cu–F (1.96 Å) and 2.0 Fe–F (1.96 Å) bonds per nm², for the two new faces together.", "The slab's two sides end in the same planes, but their atoms may lie differently, so its energy and stress are their means, and any pair of numbers has one for each.", "With a U, the d or f electrons at a face may have several states, and no other was sought.", "The slab is bare and stoichiometric. A learned potential (PET-OMat) chose its cut and starting positions, from which r²SCAN+U relaxed it, with its middle held. A reconstruction may have been missed.", "The remaining notes are on the crystal's structure and ground state.", "r²SCAN+U can choose the wrong magnetic order, or give one to a crystal that really has none."], "caution": "Some of these results are doubtful; see the notes after them.", "values": {"mean_surface_energy_J_per_m2": 0.45, "ionisation_energy_eV": [6.45, 6.73], "electron_affinity_eV": [5.08, 5.37], "ionisation_energy_hse06_eV": [7.46, 7.79], "electron_affinity_hse06_eV": [4.37, 4.69], "empty_surface_states_below_conduction_bottom_eV": 0.59, "mean_tensile_surface_stress_averaged_over_directions_N_per_m": 1.4, "outer_atoms_move_out_from_slab_middle_A": [{"F": -0.14}, {"F": -0.15}], "moment_within_spheres_of_topmost_atoms_μB": [{"Fe": 3.97, "Cu": 0.75}, {"Fe": 3.95, "Cu": 0.73}], "their_moment_within_spheres_in_the_crystal_μB": [{"Fe": 4.03, "Cu": 0.75}, {"Fe": 4.03, "Cu": 0.75}]}, "structure": {"cell": {"a": 12.566, "b": 7.474, "c": 7.552, "beta": 124.05}, "sites": [["Ag", "4a", 0, 0, 0], ["Ag", "4c", 0.25, 0.25, 0], ["Cu", "4d", 0.25, 0.25, 0.5], ["Fe", "4b", 0, 0.5, 0], ["F", "4e", 0, 0.5697, 0.25], ["F", "8f", 0.1156, 0.3073, 0.149], ["F", "8f", 0.1419, 0.3364, 0.5943], ["F", "8f", 0.1577, 0.0316, 0.4231]], "relaxed_in": "r²SCAN+U (U = 2.5 eV on Fe)", "starting_structure": "a guess, made by putting other elements into another crystal's structure, and relaxing or resizing it with learned potentials", "slab": {"atoms": 132, "thickness_A": 17.9, "surface_cell": {"a": 7.57, "b": 13.0, "gamma": 89.1}}}, "ground_state": {"method": "r²SCAN+U", "program": "dft", "energy_above_hull_meV_per_atom": 7, "magnetic_order": "antiferromagnetic"}, "notes_on_the_results": {"notes": ["Those differ slightly, which adds to the error of any difference between the runs, and can by itself fail a check.", "Relaxing moves F atoms by up to 1.4 Å, so the values are of a face that has rearranged, and may no longer end as it was cut.", "Another cut of this face, which the learned potential puts about as low or lower, wasn't calculated to the end or failed a check.", "The remaining notes are on the crystal's structure and ground state.", "The crystal's relaxation began in space group Imma with 22 atoms in the primitive cell, and didn't keep that symmetry.", "The crystal has moments on Cu, which has no U, and in our tests on such compounds the gap in r²SCAN+U was typically a third of HSE06's."]}, "run_times": {"this_property": ["The learned potential PET-OMat, first guess at the structure, which DFT may not use (22 atoms): 13 s on 4 vCPUs (AMD EPYC).", "The learned potential PET-OMat, screening and relaxations of candidate slabs, 4 runs (at most 96 atoms): from 2.6 min (1 face) to 10 min (12 faces) on 16 vCPUs, summing to 19 min.", "r²SCAN+U single point, 34 runs (spin-polarised): from 8 s (22 atoms, 36 k-points) to 21 min (66 atoms, 64 k-points, cell with vacuum) on 16 vCPUs, summing to 2.6 h.", "r²SCAN+U relaxation in a fixed cell, 8 runs (spin-polarised, cell with vacuum): from 66 s (44 atoms, 9 k-points, 8 steps) to 22 min (132 atoms, 8 k-points, 9 steps) on 16 vCPUs, summing to 54 min.", "r²SCAN+U single point with band energies, 5 runs (spin-polarised): from 16 s (22 atoms, 3×3×3 k-mesh, bands at 1 k-point) to 40 min (132 atoms, 12 k-points, bands at 17 k-points, cell with vacuum) on 16 vCPUs (Intel Xeon), summing to 87 min.", "HSE06 single point with band energies (22 atoms, 3×3×3 k-mesh, bands at 6 k-points, spin-polarised): 2.3 min on 16 vCPUs (Intel Xeon).", "HSE06 single point, 3 runs (spin-polarised, cell with vacuum): from 12 min (44 atoms, 9 k-points) to 32 min (88 atoms, 6 k-points) on 16 vCPUs, summing to 59 min.", "HSE06 single point (44 atoms, 4 k-points, spin-polarised, cell with vacuum): 30 min on 16 vCPUs (AMD EPYC).", "Together these used 108 vCPU-hours.", "These runs were for 7 cuts of its faces together."]}}